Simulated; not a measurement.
{"formula": "Ba6In2O", "space_group": "Fm-3m", "property": "Bader charges", "method": {"name": "r²SCAN, with Bader's analysis of the density", "program": "our DFT code", "known_error": "In our tests on over 100 crystals, our DFT code's and VASP's mean charges of an element differed by 0.01 e in the median, and by about 0.3 e at most, in perchlorates, where our DFT code's match a calculation with all the electrons."}, "notes": ["A Bader charge is not an oxidation state: in a salt it's usually smaller, and in an alloy it also counts how the atoms share the space.", "Our own script averages the atoms' charges, and gives any maximum of the density on a bond between two like atoms of a non-metal or metalloid to those atoms.", "Electrons between the atoms, as in an electride, count as an atom's unless the density has a maximum there.", "The remaining notes are on the crystal's structure and ground state.", "r²SCAN can give a metal moments that are too large, or that the real one lacks, and can choose the wrong order."], "caution": "The crystal's structure or ground state is in some doubt; see the notes after the results.", "values": {"mean_charges_e": {"Ba": 1.0, "In": -2.08, "O": -1.48}, "mean_basin_volumes_Å3": {"Ba": 34.1, "In": 63.5, "O": 15.7}, "electrons_outside_the_atoms_per_formula_unit": 0.37}, "structure": {"cell": {"a": 11.235}, "sites": [["Ba", "24e", 0.24, 0, 0], ["In", "8c", 0.25, 0.25, 0.25], ["O", "4a", 0, 0, 0]], "relaxed_in": "r²SCAN", "starting_structure": "a calculated one from the Alexandria database"}, "ground_state": {"method": "r²SCAN", "program": "our DFT code", "energy_above_hull_meV_per_atom": 57, "magnetic_order": "ferromagnetic", "kind_of_order_is_decided_in_this_method": false}, "notes_on_the_results": {"notes": ["The density has maxima away from the nuclei, whose 0.37 electrons per formula unit belong to no atom.", "The basins leave out 2% of the cell, where the density is under 0.001 electrons per bohr³ or belongs to no atom.", "The remaining notes are on the crystal's structure and ground state.", "Another structure of this formula, one from Alexandria in space group P2_1/c, lies 32 meV per atom below the crystal.", "The magnetic order is undecided, since no order with opposed spins was tried."]}, "run_times": {"this_property": ["Our DFT code, r²SCAN single point with Bader charges (9 atoms, 7×7×7 k-mesh, spin-polarised): 39 s on 4 vCPUs (AMD EPYC)."]}}